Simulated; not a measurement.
{"formula": "Bi2MnFeO6", "space_group": "P1", "property": "band gap and magnetic moments under pressure", "method": {"name": "r²SCAN+U (U = 1.7 eV on Mn and 2.5 eV on Fe), from cells of slightly less and more volume with the shape and atoms relaxed, at 0 K", "program": "dft", "known_error": "In our tests of r²SCAN on nine mostly stiff crystals without moments, the gap's dE/d ln V was on average 1.0 eV from the measured one and its dE/dP 7 meV per GPa, though a soft crystal's error per GPa can be many times that, and those tests say nothing of a magnet's slopes."}, "notes": ["The slopes leave out spin–orbit coupling, which can change them.", "The remaining notes are on the crystal's structure and ground state.", "In our tests on oxides, the gap in r²SCAN with a U missed measured ones by 0.5 eV on average, and was about as often too wide as too narrow.", "r²SCAN+U can choose the wrong magnetic order, or give one to a crystal that really has none.", "With a U, an order of the d orbitals can distort a crystal far more than it really does."], "caution": "The crystal's structure or ground state is in some doubt; see the notes after the results.", "structure": {"cell": {"a": 5.423, "b": 5.52, "c": 5.657, "alpha": 118.34, "beta": 117.73, "gamma": 90.63}, "sites": [["Bi", "1a", 0, 0, 0], ["Bi", "1a", 0.4735, 0.4887, 0.9839], ["Mn", "1a", 0.7601, 0.3389, 0.5587], ["Fe", "1a", 0.266, 0.8263, 0.5532], ["O", "1a", 0.0568, 0.1544, 0.561], ["O", "1a", 0.0979, 0.6517, 0.1023], ["O", "1a", 0.4394, 0.1134, 0.0545], ["O", "1a", 0.5261, 0.5977, 0.6461], ["O", "1a", 0.6001, 0.1294, 0.6733], ["O", "1a", 0.9528, 0.641, 0.557]], "relaxed_in": "r²SCAN+U (U = 1.7 eV on Mn and 2.5 eV on Fe)", "starting_structure": "a calculated one from the Alexandria database"}, "values": {"gap_slope_with_pressure_meV_per_GPa": -41.1, "gap_slope_with_log_volume_eV": 3.75, "least_direct_gap_slope_with_log_volume_eV": 2.11, "log_moment_slope_with_log_volume": 0.18, "hydrostatic_bulk_modulus_GPa": 91.3}, "ground_state": {"method": "r²SCAN+U", "program": "dft", "energy_above_hull_meV_per_atom": 29, "band_gap_eV": 1.46, "band_gap_with_spin_orbit_eV": 1.43, "magnetic_order": "antiferromagnetic", "kind_of_order_is_decided_in_this_method": false}, "notes_on_the_results": {"notes": ["With 2% less and more volume (steps of 0.02 in ln V), and the shape and atoms relaxed, in the same magnetic order, the pressure changes by +2.00 and −1.65 GPa, which is a bulk modulus of 91.3 GPa. Each 1% of volume changes a by 0.15%, b by 0.25% and c by 0.23%, and the angles too.", "The r²SCAN+U gap changes by −75 meV when squeezed and by +75 meV when stretched, so dE/d ln V is 3.75 eV and dE/dP is −41.1 meV per GPa.", "The least direct gap changes by −41 meV when squeezed and by +44 meV when stretched, so its dE/d ln V is 2.11 eV and its dE/dP is −23.1 meV per GPa.", "The integral of the spin density's size, which is 0.87 μB per atom, changes by −0.38% when squeezed and by +0.36% when stretched, so d ln m/d ln V is 0.18.", "The remaining notes are on the crystal's structure and ground state.", "The crystal's relaxation began in space group R3 with 10 atoms in the primitive cell, and didn't keep that symmetry.", "The magnetic order is in doubt, since the runs that ranked the orders may have filled the orbitals differently."]}, "run_times": {"this_property": ["r²SCAN+U relaxation in a fixed cell, 9 runs (20 atoms, 150 k-points, spin-polarised): from 66 s (4 steps) to 2.0 min (6 steps) on 16 vCPUs, summing to 14 min.", "r²SCAN+U single point with band energies, 3 runs (20 atoms, 150 k-points, bands at 96 k-points, spin-polarised): 45 to 54 s each on 16 vCPUs (AMD EPYC), summing to 2.4 min.", "Together these used 4.5 vCPU-hours."]}}